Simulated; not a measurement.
{"formula": "SrMnSeO6", "space_group": "P312", "property": "electric field gradients and quadrupole couplings", "method": {"name": "r²SCAN+U (U = 1.7 eV on Mn)", "program": "dft", "known_error": "In our tests on 74 crystals, none a known magnet or with a U, 83 quadrupole couplings lay typically 10% from the measured ones, but small ones can be far off, and in four salts with nearly degenerate d orbitals Fe's Mössbauer splittings were mostly 1.6 to 3 times too large."}, "notes": ["The gradients are for atoms at rest. Vzz is the tensor's principal value of largest size. A coupling is the size of eQVzz/h, for the isotope's tabulated quadrupole moment Q (Stone, IAEA, INDC(NDS)-0833, 2021).", "The gradients are those of the magnetic state, whose order, uneven filling of the orbitals or slight distortion can give a site a gradient or an asymmetry that the structure's symmetry forbids. Where it makes a site's atoms differ, the largest is given. An NQR line leaves out the hyperfine field of that order, which would split it.", "The remaining notes are on the crystal's structure and ground state.", "In our tests on oxides, the gap in r²SCAN with a U missed measured ones by 0.5 eV on average, and was about as often too wide as too narrow.", "r²SCAN+U can choose the wrong magnetic order, or give one to a crystal that really has none."], "values": {"sites": {"Sr": {"Vzz_1e21_V_per_m2": -8.2, "asymmetry": 0.0, "isotope": "87Sr", "quadrupole_coupling_size_MHz": 60.5, "highest_NQR_line_MHz": 10.1}, "Mn": {"Vzz_1e21_V_per_m2": 1.77, "asymmetry": 0.0, "Vzz_axis": "along c", "isotope": "55Mn", "quadrupole_coupling_size_MHz": 14.1, "highest_NQR_line_MHz": 4.24}, "Se": {"Vzz_1e21_V_per_m2": 0.93, "asymmetry": 0.06}, "O": {"Vzz_1e21_V_per_m2": 12.6, "asymmetry": 0.77, "isotope": "17O", "quadrupole_coupling_size_MHz": 7.78, "highest_NQR_line_MHz": 2.14}}}, "structure": {"cell": {"a": 4.91, "c": 5.411}, "sites": [["Sr", "1a", 0, 0, 0], ["Mn", "1d", "1/3", "2/3", 0.5], ["Se", "1f", "2/3", "1/3", 0.5], ["O", "6l", 0.3873, 0.0145, 0.6902]], "relaxed_in": "r²SCAN+U (U = 1.7 eV on Mn)", "starting_structure": "a calculated one, made by putting other elements into a structure from the Materials Project or the Crystallography Open Database and relaxing it with the learned potential PET-OMat"}, "ground_state": {"method": "r²SCAN+U", "program": "dft", "energy_above_hull_meV_per_atom": 81, "magnetic_order": "antiferromagnetic"}, "notes_on_the_results": {"notes": ["By Löwdin's projections, Mn's d orbitals hold 4.97 electrons, and dxy + dx²−y² − (dxz + dyz)/2 − dz² is +0.03, with z along the axis of Vzz. These counts move charge from anions to cations, so they compare only between sites with like neighbours, and to about 0.03 electron. A positive imbalance makes Vzz more positive, but uneven p orbitals, which aren't counted, often outweigh it."]}, "run_times": {"this_property": ["r²SCAN+U single point with electric field gradients (18 atoms, 224 k-points, spin-polarised): 41 s on 16 vCPUs (AMD EPYC).", "r²SCAN+U single point (18 atoms, 224 k-points, spin-polarised): 57 s on 16 vCPUs (AMD EPYC).", "Together these used 26 vCPU-minutes."]}}